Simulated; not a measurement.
{"material": "amorphous Ga₂Si₂O₇ on Si", "family": "amorphous insulators on silicon, germanium and other cubic channels", "design": {"channel": "Si", "host": "Ga", "guest": "Si", "share": 0.5, "nitrogen": 0}, "what": "one cell of amorphous Ga₂Si₂O₇", "formula": "Ga22O77Si22", "method": "Quenched from the melt with the learned potential PET-MAD, which also gave the vibrations, and relaxed with its cell in r²SCAN (our DFT code). The gap with vibrations is from one snapshot, so its difference from the gap at rest is noisy. A gap is at Γ. It passes over one filled level for every 20 anions, and up to as many empty ones that are spread over fewer than ten atoms. The optical permittivity is from r²SCAN in VASP.", "check_against_measurements": {"summary": "This method failed its check, against internal photoemission from one group on 12 channels and photoemission from seven groups on silicon. Between channels, a change in the insulator's conduction edge over the channel's valence edge was 0.68 eV off (root mean square), where 0.5 was allowed and predicting no change gives 0.70. A change of insulator was 0.69 eV off for electrons, against 0.64, and 0.87 for holes, against 0.92. Without silica, both were about twice as far off as predicting no change. Against internal photoemission, the conduction edges of insulators other than silica lay 0.5 eV too low on silicon, on average, and 0.5 eV too high on germanium. Barriers for holes were 0.7 eV too high on average, and Al₂O₃'s and HfO₂'s on silicon 0.9 to 2.3 eV too high. Nine of the alloy channels weren't compared, SiGe among them. The channel's gap, which the barrier for electrons subtracts, is unchecked, as are the density, the permittivity and the bonds.", "properties": {}}, "caveats": ["By our own rule, a cell is partly crystallised if its cations' strongest Bragg peak is over half a perfect crystal's. Glassy ones have 0.15 to 0.4 of it, and some lie between.", "The hybrid's gaps of these glasses can miss those of real films by about 2 eV either way. Silica's is 9.9 eV against a measured 8.9 (Afanas'ev and Stesmans, 2000)."], "quench_ps": 14.1, "partly_crystallised": false, "density_g_cm3": 3.241, "optical_permittivity_zz": 2.513, "gap_ev": {"r2scan": 3.792, "hse06": 4.987, "dielectric_dependent_pbe0": 7.28, "dielectric_dependent_pbe0_with_vibrations": 6.858}, "cations": {"Ga": {"anions_around": 4.182, "median_bond_angstrom": 1.872}, "Si": {"anions_around": 4.0, "median_bond_angstrom": 1.62}}, "largest_force_left_ev_angstrom": 0.025, "structure_from_learned_potential": {"lattice_angstrom": [[12.041, 0.0, 0.0], [0.0, 12.041, 0.0], [0.0, 0.0, 12.041]], "sites_fractional": [["Ga", 0.4176, 0.8418, 0.4449], ["Si", 0.7341, 0.1379, 0.4225], ["O", 0.8478, 0.6288, 0.7087], ["Ga", 0.6804, 0.3348, 0.8435], ["O", 0.8287, 0.1612, 0.3272], ["O", 0.7615, 0.4599, 0.904], ["O", 0.7249, 0.4002, 0.7081], ["Si", 0.0009, 0.3667, 0.1398], ["Si", 0.0587, 0.7775, 0.9532], ["O", 0.1367, 0.9828, 0.6651], ["Si", 0.5446, 0.9918, 0.0229], ["O", 0.5382, 0.9208, 0.4839], ["Ga", 0.145, 0.5704, 0.0823], ["O", 0.4362, 0.1138, 0.7913], ["O", 0.386, 0.7426, 0.5504], ["O", 0.9817, 0.9038, 0.4624], ["Ga", 0.1154, 0.1826, 0.4593], ["O", 0.4425, 0.5579, 0.8816], ["O", 0.6858, 0.8197, 0.3562], ["Si", 0.1021, 0.128, 0.2006], ["O", 0.6293, 0.2484, 0.099], ["O", 0.6715, 0.7095, 0.9504], ["O", 0.9361, 0.8278, 0.6793], ["O", 0.2442, 0.487, 0.8084], ["O", 0.5633, 0.3658, 0.2729], ["Si", 0.805, 0.4653, 0.0364], ["O", 0.5344, 0.3043, 0.8531], ["O", 0.0942, 0.6405, 0.9466], ["Ga", 0.432, 0.5485, 0.0299], ["O", 0.6582, 0.0545, 0.0054], ["O", 0.435, 0.8154, 0.295], ["Ga", 0.7959, 0.8974, 0.6934], ["Ga", 0.2602, 0.9978, 0.577], ["O", 0.4377, 0.0711, 0.0077], ["O", 0.2678, 0.0012, 0.9049], ["Ga", 0.8132, 0.7168, 0.0141], ["O", 0.2684, 0.392, 0.501], ["O", 0.0923, 0.6237, 0.2096], ["Si", 0.4232, 0.9235, 0.2145], ["Si", 0.1422, 0.4295, 0.4912], ["O", 0.0688, 0.6549, 0.6904], ["O", 0.0992, 0.4301, 0.0755], ["O", 0.5136, 0.774, 0.7329], ["Ga", 0.834, 0.4942, 0.7675], ["O", 0.123, 0.8317, 0.0565], ["Ga", 0.8927, 0.1655, 0.6214], ["O", 0.4827, 0.4184, 0.0788], ["Si", 0.4909, 0.2335, 0.7473], ["O", 0.5856, 0.2305, 0.6552], ["O", 0.0844, 0.4399, 0.6132], ["O", 0.3285, 0.8992, 0.6922], ["O", 0.9902, 0.4583, 0.801], ["O", 0.7694, 0.1991, 0.5384], ["Si", 0.9768, 0.7792, 0.4169], ["O", 0.7232, 0.8997, 0.8189], ["Ga", 0.5936, 0.7686, 0.0741], ["O", 0.3339, 0.8647, 0.1271], ["O", 0.7989, 0.9612, 0.2302], ["O", 0.9232, 0.2963, 0.6832], ["Ga", 0.2061, 0.919, 0.7872], ["Ga", 0.3516, 0.7059, 0.1894], ["Ga", 0.6127, 0.806, 0.8376], ["Si", 0.5249, 0.2903, 0.3768], ["O", 0.06, 0.3276, 0.439], ["Si", 0.5903, 0.3714, 0.1408], ["Ga", 0.3249, 0.1089, 0.3744], ["O", 0.9379, 0.6898, 0.5122], ["O", 0.9272, 0.7932, 0.9604], ["O", 0.4176, 0.516, 0.6647], ["O", 0.9509, 0.4146, 0.2564], ["O", 0.5435, 0.9323, 0.1486], ["O", 0.1836, 0.0737, 0.1122], ["O", 0.7867, 0.4023, 0.4702], ["O", 0.2993, 0.2274, 0.9163], ["O", 0.5341, 0.8728, 0.9587], ["O", 0.2515, 0.1419, 0.5203], ["O", 0.3118, 0.9553, 0.4442], ["O", 0.8242, 0.1415, 0.1101], ["O", 0.2948, 0.6044, 0.079], ["O", 0.1714, 0.1415, 0.3196], ["Si", 0.6667, 0.8931, 0.4702], ["O", 0.8802, 0.0279, 0.6789], ["Si", 0.7817, 0.8322, 0.2636], ["Si", 0.8619, 0.0781, 0.2217], ["Si", 0.0344, 0.3614, 0.7119], ["O", 0.756, 0.2275, 0.9161], ["O", 0.7242, 0.838, 0.5757], ["Si", 0.1537, 0.6369, 0.3267], ["Si", 0.3928, 0.774, 0.6792], ["O", 0.4889, 0.6706, 0.1185], ["O", 0.6183, 0.1936, 0.3903], ["O", 0.8925, 0.3657, 0.0573], ["O", 0.1279, 0.2817, 0.7607], ["O", 0.8943, 0.7748, 0.3081], ["O", 0.1086, 0.827, 0.8409], ["O", 0.1245, 0.5347, 0.4129], ["O", 0.3768, 0.2982, 0.6982], ["O", 0.0056, 0.1143, 0.5317], ["Ga", 0.2207, 0.9433, 0.0547], ["Ga", 0.9038, 0.3749, 0.3886], ["O", 0.8648, 0.5823, 0.051], ["O", 0.4044, 0.2382, 0.3726], ["Si", 0.7192, 0.1727, 0.0313], ["O", 0.732, 0.0092, 0.4464], ["Ga", 0.3994, 0.3979, 0.5737], ["O", 0.0513, 0.2444, 0.1621], ["Ga", 0.1047, 0.5714, 0.8068], ["Ga", 0.9976, 0.96, 0.5991], ["Si", 0.9484, 0.6957, 0.6472], ["Ga", 0.2632, 0.323, 0.8057], ["O", 0.696, 0.453, 0.1148], ["O", 0.9932, 0.0525, 0.2266], ["O", 0.7358, 0.7737, 0.1463], ["O", 0.1024, 0.7474, 0.3829], ["O", 0.3896, 0.0417, 0.2551], ["Ga", 0.6837, 0.3331, 0.5726], ["O", 0.5328, 0.3691, 0.4929], ["O", 0.2864, 0.6506, 0.3123], ["Si", 0.3624, 0.5618, 0.7763], ["Si", 0.3592, 0.1094, 0.9041], ["O", 0.3151, 0.6877, 0.7529]]}, "structure_after_r2scan": {"lattice_angstrom": [[11.828, 0.018, -0.015], [0.018, 12.194, 0.187], [-0.015, 0.187, 12.025]], "sites_fractional": [["Ga", 0.417, 0.8433, 0.4478], ["Si", 0.7314, 0.136, 0.4237], ["O", 0.8468, 0.6361, 0.7102], ["Ga", 0.678, 0.3382, 0.8383], ["O", 0.8215, 0.1607, 0.323], ["O", 0.758, 0.4618, 0.9001], ["O", 0.7225, 0.4068, 0.7023], ["Si", 0.0039, 0.3625, 0.1343], ["Si", 0.0592, 0.7736, 0.9516], ["O", 0.1389, 0.9896, 0.6671], ["Si", 0.5438, 0.9902, 0.0223], ["O", 0.5378, 0.9226, 0.4875], ["Ga", 0.1435, 0.5698, 0.0838], ["O", 0.4359, 0.1148, 0.7959], ["O", 0.384, 0.7435, 0.5538], ["O", 0.9954, 0.9076, 0.4617], ["Ga", 0.1195, 0.1852, 0.4581], ["O", 0.4472, 0.5575, 0.8842], ["O", 0.6863, 0.8231, 0.3616], ["Si", 0.1011, 0.1245, 0.2006], ["O", 0.6258, 0.2486, 0.0938], ["O", 0.6697, 0.7103, 0.957], ["O", 0.9411, 0.8305, 0.6792], ["O", 0.2458, 0.4848, 0.8115], ["O", 0.5704, 0.3595, 0.2728], ["Si", 0.8058, 0.464, 0.0313], ["O", 0.5298, 0.3065, 0.8535], ["O", 0.092, 0.6379, 0.9453], ["Ga", 0.433, 0.5522, 0.033], ["O", 0.6562, 0.0568, 0.0034], ["O", 0.4349, 0.8131, 0.2999], ["Ga", 0.7985, 0.8982, 0.6971], ["Ga", 0.2648, 0.0002, 0.5789], ["O", 0.4332, 0.0675, 0.0128], ["O", 0.2638, 0.0022, 0.9064], ["Ga", 0.8137, 0.7145, 0.0202], ["O", 0.271, 0.3988, 0.4983], ["O", 0.0858, 0.6252, 0.207], ["Si", 0.4244, 0.9202, 0.2169], ["Si", 0.1413, 0.4312, 0.4894], ["O", 0.0716, 0.6541, 0.6896], ["O", 0.1065, 0.429, 0.0772], ["O", 0.5157, 0.7698, 0.7359], ["Ga", 0.8299, 0.4999, 0.7634], ["O", 0.1244, 0.8245, 0.0553], ["Ga", 0.8936, 0.1662, 0.6214], ["O", 0.4787, 0.4204, 0.0835], ["Si", 0.4901, 0.234, 0.75], ["O", 0.5895, 0.2325, 0.661], ["O", 0.0818, 0.44, 0.6105], ["O", 0.3308, 0.8971, 0.6952], ["O", 0.9872, 0.4584, 0.7976], ["O", 0.7689, 0.2005, 0.5351], ["Si", 0.9833, 0.7863, 0.4167], ["O", 0.7251, 0.8994, 0.8227], ["Ga", 0.5933, 0.772, 0.0782], ["O", 0.3338, 0.8636, 0.1297], ["O", 0.7903, 0.9647, 0.2283], ["O", 0.9203, 0.2951, 0.6817], ["Ga", 0.2068, 0.921, 0.7889], ["Ga", 0.3507, 0.7059, 0.1892], ["Ga", 0.6132, 0.8062, 0.8408], ["Si", 0.5217, 0.2865, 0.3757], ["O", 0.0625, 0.3287, 0.4377], ["Si", 0.5901, 0.3687, 0.1393], ["Ga", 0.3266, 0.1063, 0.3704], ["O", 0.9401, 0.698, 0.5126], ["O", 0.9257, 0.7913, 0.9591], ["O", 0.4217, 0.5129, 0.6679], ["O", 0.9502, 0.4068, 0.2493], ["O", 0.5462, 0.9258, 0.1482], ["O", 0.1823, 0.0659, 0.1155], ["O", 0.7886, 0.4031, 0.4664], ["O", 0.2962, 0.2254, 0.9198], ["O", 0.5321, 0.8755, 0.9575], ["O", 0.2573, 0.1427, 0.5192], ["O", 0.3096, 0.9561, 0.4454], ["O", 0.8237, 0.1432, 0.1062], ["O", 0.2939, 0.6086, 0.0778], ["O", 0.1715, 0.1406, 0.3186], ["Si", 0.6685, 0.8939, 0.4749], ["O", 0.881, 0.0284, 0.6785], ["Si", 0.7805, 0.8365, 0.2656], ["Si", 0.8567, 0.0793, 0.2206], ["Si", 0.031, 0.3623, 0.7112], ["O", 0.7545, 0.229, 0.9102], ["O", 0.726, 0.8371, 0.5816], ["Si", 0.1501, 0.6363, 0.3236], ["Si", 0.3926, 0.7721, 0.6823], ["O", 0.4902, 0.6707, 0.122], ["O", 0.6089, 0.1841, 0.3946], ["O", 0.8966, 0.3655, 0.0482], ["O", 0.1267, 0.2839, 0.7619], ["O", 0.8985, 0.7852, 0.3089], ["O", 0.1113, 0.8241, 0.8393], ["O", 0.1153, 0.5355, 0.4104], ["O", 0.3741, 0.2969, 0.6974], ["O", 0.0049, 0.1177, 0.528], ["Ga", 0.2169, 0.9396, 0.0554], ["Ga", 0.9063, 0.375, 0.3852], ["O", 0.8661, 0.5789, 0.0486], ["O", 0.3981, 0.2393, 0.3633], ["Si", 0.7166, 0.1743, 0.0266], ["O", 0.7366, 0.0088, 0.4523], ["Ga", 0.4014, 0.3999, 0.5757], ["O", 0.053, 0.24, 0.1554], ["Ga", 0.1047, 0.5691, 0.8079], ["Ga", 0.9997, 0.9638, 0.5974], ["Si", 0.9503, 0.7008, 0.6475], ["Ga", 0.263, 0.324, 0.8087], ["O", 0.6976, 0.4486, 0.112], ["O", 0.9897, 0.052, 0.2298], ["O", 0.7379, 0.7738, 0.1514], ["O", 0.1073, 0.7484, 0.3781], ["O", 0.3958, 0.0377, 0.2562], ["Ga", 0.6852, 0.3338, 0.5702], ["O", 0.5318, 0.3636, 0.4905], ["O", 0.2855, 0.6433, 0.3095], ["Si", 0.3658, 0.5592, 0.7783], ["Si", 0.3557, 0.109, 0.9076], ["O", 0.315, 0.6831, 0.7541]]}, "run_times": ["r²SCAN and HSE06 on the channel's crystal in our DFT code (8 atoms): 26 s on 16 vCPUs (Intel Xeon).", "melt, quench and vibrations of the glass with PET-MAD, 6 runs (121 atoms): 2,472 to 2,570 s each on 4 vCPUs (AMD EPYC).", "r²SCAN relaxation of the glass in our DFT code, 6 runs (121 atoms): 271 to 536 s each on 16 vCPUs (AMD EPYC, Intel Xeon).", "levels of the glass in our DFT code, once with HSE06 and twice with dielectric-dependent PBE0, 6 runs (121 atoms): 306 to 722 s each on 16 vCPUs (AMD EPYC).", "melt and quench of the insulator on the channel with PET-MAD, 10 runs (236 atoms): 532 to 1,524 s each on 16 vCPUs (AMD EPYC, Intel Xeon).", "r²SCAN relaxation of the stack in our DFT code, 10 runs (236 atoms): 128 to 621 s each on 16 vCPUs (AMD EPYC, Intel Xeon)."]}